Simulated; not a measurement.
{"formula": "BaPd(IO3)4", "space_group": "P1", "property": "relaxed structure and ground state", "method": {"name": "LDA", "program": "dft", "in_general": "The crystal is relaxed with density functional theory in a plane-wave PAW code, using LDA, the local density approximation, with spin. DFT starts from a learned potential's guess (PET-MAD or PET-OMat) where that lies near the starting structure, and from the starting structure too where the guess goes far. A few collinear magnetic orders are tried wherever a moment survives, and the relaxation keeps the starting symmetry unless such an order lowers it. All this is at 0 K, for perfectly ordered crystals, without zero-point energy, spin–orbit coupling, a Hubbard U or long-range dispersion forces.", "caveats": ["Its PAW files were made for PBE, and in tests two programs' LDA formation energies typically differed by 0.01 eV per atom, and by 0.02 in oxides."]}, "structure": {"cell": {"a": 5.571, "b": 7.09, "c": 7.718, "alpha": 105.63, "beta": 92.1, "gamma": 113.16}, "sites": [["Ba", "1a", 0.0188, -0.0016, -0.0114], ["Pd", "1a", 0.2054, 0.9942, 0.4787], ["I", "1a", 0.309, 0.6706, 0.6762], ["I", "1a", 0.324, 0.6488, 0.1652], ["I", "1a", 0.6377, 0.3427, 0.8412], ["I", "1a", 0.6832, 0.317, 0.3357], ["O", "1a", 0.0348, 0.3902, 0.1074], ["O", "1a", 0.0654, 0.7613, 0.5911], ["O", "1a", 0.1051, 0.7925, 0.2316], ["O", "1a", 0.1535, 0.658, 0.885], ["O", "1a", 0.2874, 0.1986, 0.723], ["O", "1a", 0.3272, 0.2274, 0.3651], ["O", "1a", 0.4522, 0.6648, 0.3939], ["O", "1a", 0.5038, 0.3401, 0.0597], ["O", "1a", 0.575, 0.939, 0.778], ["O", "1a", 0.637, 0.603, 0.8542], ["O", "1a", 0.6659, 0.0543, 0.2092], ["O", "1a", 0.8092, 0.322, 0.5636]], "relaxed_in": "LDA", "starting_structure": "a measured one from the Crystallography Open Database", "before_relaxation": {"space_group": "P1", "cell": {"a": 5.753, "b": 7.33, "c": 8.119, "alpha": 105.49, "beta": 94.39, "gamma": 112.42}, "sites": [["Ba", "1a", 0, 0, 0], ["Pd", "1a", 0.2128, 0.9973, 0.4757], ["I", "1a", 0.2985, 0.6913, 0.6889], ["I", "1a", 0.3077, 0.6441, 0.1756], ["I", "1a", 0.6072, 0.3428, 0.8489], ["I", "1a", 0.6821, 0.307, 0.3455], ["O", "1a", 0.0314, 0.3975, 0.0949], ["O", "1a", 0.0744, 0.7745, 0.5884], ["O", "1a", 0.1074, 0.7906, 0.2329], ["O", "1a", 0.1694, 0.6942, 0.8845], ["O", "1a", 0.2884, 0.212, 0.7066], ["O", "1a", 0.3424, 0.2166, 0.3568], ["O", "1a", 0.4244, 0.6466, 0.3865], ["O", "1a", 0.4844, 0.3097, 0.0453], ["O", "1a", 0.5784, 0.938, 0.7711], ["O", "1a", 0.6264, 0.6029, 0.8772], ["O", "1a", 0.6944, 0.0628, 0.227], ["O", "1a", 0.8134, 0.3406, 0.5641]]}}, "values": {"volume_Å3_per_atom": 14.8, "density_g_per_cm3": 5.88, "formation_energy_eV_per_atom": -0.97, "band_gap_eV": 1.77, "least_direct_gap_eV": 1.88, "magnetic_order": "none"}, "measured": ["Measured at an unlisted temperature: a = 5.753 Å, b = 7.330 Å, c = 8.119 Å, α = 105.49°, β = 94.39° and γ = 112.42° (Sun et al., Inorganic Chemistry, 2010; COD 4316840). The relaxed volume is 10.8% smaller. In the measured cell, the relaxed fractional coordinates put every atom within 0.24 Å of its measured place. One I atom's 3 nearest O in the measured crystal lie at a mean of 1.82 Å, and in the relaxed one the same atoms lie at a mean of 1.86 Å. Either the calculation or the measurement may be at fault, since published coordinates are often much less sure than the cell."], "notes_on_the_results": {"notes": ["Relaxed BaPdI₄O₁₂: space group P1, 18 atoms in the primitive cell, 14.80 Å³ per atom, 5.88 g/cm³", "Neighbours: Ba has 10 O at 2.64 to 3.15 Å [2 more O at 3.67 to 3.76 Å]. Pd has 4 O (2 at 1.95, 1 at 1.97 and 1 at 1.98 Å) [PdO₄ square, angles 87 to 93°]. I1, I2, I3 and I4 have 4 O (3 at 1.82 to 1.88 and 1 at 2.34 to 2.39 Å) [IO₃ trigonal pyramid]. O1, O9, O10 and O11 have 1 I at 1.82 to 1.83 Å and 1 Ba at 2.64 to 2.73 Å. O2, O5 and O6 have 1 I at 1.87 to 1.88 Å, 1 Pd at 1.95 to 1.98 Å (I–O–Pd 113 to 119°) and 1 Ba at 2.93 to 3.15 Å. O3 has 1 I at 1.88 Å, 1 Pd at 1.95 Å (I–O–Pd 115°) and 1 Ba at 2.80 Å. O4 and O8 have 2 I (1 at 1.86 to 1.87 and 1 at 2.36 to 2.39 Å) (129 to 130° apart) and 1 Ba at 2.73 to 2.74 Å. O7 and O12 have 2 I (1 at 1.84 to 1.86 and 1 at 2.34 to 2.37 Å) (133 to 138° apart). The shortest Ba–Pd distance is 3.90 Å.", "Formation energy: −0.970 eV per atom, from bcc Ba (space group Im-3m), fcc Pd (space group Fm-3m), solid I₂ (space group Cmce) and O₂ molecules.", "Magnetism: no moments survive from a start with parallel spins.", "Band gap (LDA): 1.77 eV, indirect, from the zone-boundary point k = (0, 0, 0.5) to a point near k = (0.01, 0.48, −0.27). The least direct gap is 1.88 eV, at a point near k = (0, 0.5, −0.3). Here k is in the reciprocal axes of the conventional cell."]}, "run_times": {"this_calculation": ["LDA single point (18 atoms, 48 k-points, spin-polarised): 55 s on 4 vCPUs (Intel Xeon).", "LDA single point (18 atoms, 160 k-points): 17 s on 16 vCPUs (AMD EPYC).", "LDA relaxation (18 atoms, 48 k-points, 10 steps): 13 s on 16 vCPUs (AMD EPYC).", "LDA single point with band energies (18 atoms, 48 k-points, bands at 155 k-points): 14 s on 16 vCPUs (AMD EPYC).", "LDA single point with band energies, 2 runs (18 atoms, 48 k-points): 19 s (bands at 15 k-points) and 24 s (bands at 38 k-points) on 4 vCPUs (Intel Xeon).", "Together these used 18 vCPU-minutes."]}}